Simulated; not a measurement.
{"material": "amorphous SiO₂/largely crystalline HfO₂ with an oxide layer of 75% Ba and 25% Nb", "family": "dipole layers between amorphous silica and largely crystalline hafnia", "design": {"dopant": "Nb", "codopant": "Ba", "share": 75}, "added_cations_1e14_per_cm2": {"Ba": 5.44, "Nb": 1.81}, "method": "Learned potentials made this structure. NEP89 quenched the two films, and PET-MAD relaxed them, and then, with every mass set to 25 u, melted the middle of the stack at 5000 K, held it at 3200 K for 4.5 ps, cooled it to 1400 K in 9 ps and then to 100 K, and relaxed it. r²SCAN at 500 eV (PAW, Γ point, dipole correction) then relaxed it for up to 12 steps, towards 0.12 eV/Å. Atoms tagged 0 stayed where the potentials put them, and those tagged 2 moved as one body. The undoped stacks' and crystalline oxides' values were calculated beforehand in the DFT code, with the same PAW files. A threshold shift is the vacuum step of a blank, which is the same stack with a layer of HfO₂, less this stack's.", "check_against_measurements": "This method missed its check: for six elements, differences between mean shifts were 0.32 V off, where 0.25 was allowed and predicting no change gives 0.44. That supports a large change's direction, and not its size. The other quantities are unchecked. No measured shift was compared for Ba. No measured shift was compared for Nb.", "limits": "There is no silicon channel, gate metal or fixed charge, and the layer was put at the interface by hand. The potentials have no explicit long-range electrostatics. PET-MAD's energies favour large dipoles more than r²SCAN's do, so it probably exaggerates differences between layers. The slab's free faces can set its gap. The melt's height is fixed by an assumed volume for each oxide, which the added thickness mostly repeats.", "note": "This is one small glass. Its step scatters from glass to glass by 0.6 to 1.2 V, depending on the layer, so only the mean of many is a prediction. A state's shares are as the DFT code divides it among the atoms, and another division would give other shares.", "zero_of_the_shifts": "The blank only adds HfO₂ to HfO₂, which should shift nothing, yet its vacuum step lies 0.26 ± 0.05 V from that of the stack with no layer, for an unknown cause. So the zero of these shifts is unsure by about that much, and those from the blank were mostly more negative than the measured ones.", "threshold_shift_of_all_cells_V": {"mean": -1.18, "standard_error": 0.075, "cells": 127, "mean_from_the_stack_with_no_layer": -0.92}, "r2SCAN": {"vacuum_step_hafnia_less_silica_eV": -1.194, "slab_gap_eV": 2.851, "highest_filled_state_shares": {"O": 0.94, "Si": 0.05, "Hf": 0.0, "Ba": 0.01, "Nb": 0.0}, "lowest_empty_state_shares": {"O": 0.32, "Si": 0.03, "Hf": 0.0, "Ba": 0.01, "Nb": 0.64}, "threshold_shift_V": -0.414, "largest_force_left_eV_per_angstrom": 0.089, "dopants": {"Ba": {"effective_coordination_number": 5.55, "oxygen_bond_angstrom": 2.717, "share_of_its_oxygens_on_Si": 0.55, "share_of_its_oxygens_on_Hf": 0.48}, "Nb": {"effective_coordination_number": 4.2, "oxygen_bond_angstrom": 1.89, "share_of_its_oxygens_on_Si": 0.56, "share_of_its_oxygens_on_Hf": 0.33}}, "Si_O_Si_bridges": 41, "oxygens_on_one_Si": 14, "O_O_bonds": 0}, "structure_from_the_learned_potentials": {"cell_angstrom": [10.5, 10.5, 30.0], "elements": "O O O Si O Si O Si O O O Si Si O Si O Si O O Si O O O Si Si O O O Si Si O Si O Si O Si O Si O Si O O Si O Si O O O O Si O O O O O O O O O O Si O Si O Si O O O O O Si O Hf Hf O Hf O O O O O O Hf O Hf Hf O Hf O Hf O O O O O Hf Hf Hf O O Hf O Hf O O O O Hf Hf O O O Hf O O O Hf O O Hf O O O Hf O O O O O O Hf O Hf O O O Hf O O Hf O O Hf O Ba Ba O Nb O O Ba O O Ba Ba Nb Ba O O O O O O", "tags": "1110100110100011111010010000001110010101011001001011010100111100100011102221121221221211112211121112121211212121221211222122212121112122121212211111111111111111111", "positions_angstrom": [[2.263, 5.428, 9.903], [3.278, 0.251, 14.212], [3.919, 9.195, 16.287], [3.048, 6.274, 8.635], [5.72, 6.111, 10.212], [3.704, 4.766, 6.169], [3.866, 1.414, 7.68], [4.213, 9.53, 14.759], [6.76, 4.909, 12.31], [5.513, 8.206, 5.555], [8.682, 3.186, 12.288], [8.765, 9.824, 6.487], [5.03, 0.634, 8.497], [2.208, 0.648, 5.731], [2.976, 1.39, 10.433], [5.495, 9.961, 12.04], [5.671, 7.361, 9.161], [8.041, 9.806, 11.608], [8.485, 1.427, 10.032], [8.962, 6.721, 6.679], [4.362, 6.06, 12.491], [8.94, 5.704, 7.958], [10.147, 10.12, 5.643], [3.912, 6.495, 14.04], [7.987, 1.631, 8.474], [7.657, 6.452, 5.708], [0.04, 3.918, 9.116], [5.44, 9.821, 7.605], [5.764, 9.775, 5.998], [8.961, 4.293, 8.755], [3.363, 1.689, 11.982], [6.587, 9.01, 11.488], [1.772, 0.406, 10.117], [3.611, 1.467, 6.079], [2.461, 5.691, 5.566], [5.824, 6.169, 11.82], [8.666, 0.412, 7.677], [8.31, 4.657, 11.714], [1.766, 6.825, 7.813], [1.099, 9.583, 9.403], [6.324, 6.992, 7.752], [8.126, 4.495, 10.108], [3.167, 1.759, 13.603], [6.371, 1.542, 8.547], [6.106, 6.777, 6.147], [4.374, 0.688, 9.95], [8.414, 3.063, 7.825], [5.112, 5.533, 5.743], [1.67, 8.273, 10.046], [1.471, 6.856, 6.204], [6.391, 8.604, 9.894], [10.035, 9.764, 9.914], [4.819, 0.511, 5.403], [2.448, 6.005, 14.405], [8.879, 8.308, 7.084], [1.639, 2.256, 13.814], [3.632, 4.993, 7.79], [3.628, 3.132, 5.757], [9.262, 5.766, 12.313], [0.859, 3.791, 11.599], [9.183, 0.196, 10.873], [6.651, 7.521, 12.262], [1.202, 9.896, 6.149], [1.726, 8.403, 5.67], [7.037, 10.042, 15.604], [1.096, 9.805, 7.754], [4.09, 7.516, 8.833], [7.354, 10.024, 5.671], [4.047, 8.133, 13.941], [2.504, 2.821, 9.787], [1.418, 4.0, 10.033], [10.402, 6.494, 5.937], [4.126, 9.435, 24.163], [9.382, 9.43, 24.175], [5.272, 0.682, 24.597], [10.195, 9.786, 20.587], [1.164, 4.228, 20.988], [0.346, 2.43, 22.779], [10.33, 7.68, 20.846], [5.598, 5.934, 22.778], [5.268, 4.185, 24.592], [5.081, 5.841, 14.995], [4.122, 5.932, 24.163], [8.128, 2.431, 22.592], [4.825, 9.098, 20.748], [1.464, 0.682, 23.061], [1.178, 2.501, 18.736], [5.258, 3.916, 15.758], [8.513, 6.307, 19.072], [7.357, 4.672, 18.79], [0.349, 9.432, 22.78], [8.124, 5.934, 22.592], [1.259, 0.715, 20.97], [9.134, 3.651, 17.425], [3.852, 1.387, 19.862], [1.458, 7.681, 23.057], [5.485, 2.483, 20.459], [2.307, 2.532, 20.421], [6.096, 7.632, 21.078], [2.832, 0.687, 24.536], [9.943, 7.705, 18.504], [0.026, 7.677, 24.59], [4.728, 5.856, 20.719], [5.268, 7.683, 24.594], [3.812, 3.6, 16.922], [6.321, 0.647, 20.949], [8.086, 0.683, 24.554], [8.566, 2.277, 16.034], [4.123, 2.432, 24.165], [7.654, 8.536, 15.645], [2.871, 5.929, 22.574], [6.837, 2.67, 15.255], [1.46, 4.18, 23.058], [2.877, 9.443, 22.575], [9.831, 3.016, 14.629], [5.604, 9.435, 22.784], [7.363, 0.222, 18.985], [0.65, 9.332, 18.927], [2.829, 4.184, 24.531], [9.38, 2.428, 24.175], [0.343, 5.929, 22.775], [0.61, 6.05, 18.851], [8.083, 7.683, 24.548], [6.714, 4.183, 23.074], [0.025, 4.179, 24.593], [5.608, 9.545, 19.069], [2.876, 2.43, 22.574], [8.556, 9.114, 19.222], [2.829, 7.684, 24.526], [8.381, 0.323, 14.996], [10.179, 5.607, 20.548], [9.049, 0.93, 20.222], [9.378, 5.928, 24.174], [9.027, 3.997, 20.068], [8.082, 4.182, 24.548], [8.132, 9.44, 22.593], [9.707, 2.434, 19.022], [0.03, 0.68, 24.595], [3.69, 7.557, 20.258], [6.718, 0.684, 23.078], [4.301, 2.745, 14.182], [5.602, 2.433, 22.784], [6.713, 7.684, 23.075], [5.59, 5.694, 19.008], [2.463, 0.253, 17.594], [5.629, 7.598, 17.387], [6.408, 4.291, 20.961], [10.488, 2.604, 12.879], [3.87, 3.937, 20.477], [6.768, 4.862, 16.855], [6.325, 1.682, 12.648], [10.062, 0.946, 12.083], [6.685, 0.081, 17.051], [1.123, 6.99, 12.098], [1.584, 4.7, 16.673], [9.793, 9.237, 15.325], [8.111, 6.198, 14.642], [10.032, 7.714, 16.519], [6.791, 2.488, 18.949], [5.756, 10.14, 14.634], [8.935, 1.108, 17.668], [10.114, 8.428, 13.777], [0.595, 10.366, 15.757]]}, "structure_after_r2SCAN": {"cell_angstrom": [10.5, 10.5, 30.0], "elements": "O O O Si O Si O Si O O O Si Si O Si O Si O O Si O O O Si Si O O O Si Si O Si O Si O Si O Si O Si O O Si O Si O O O O Si O O O O O O O O O O Si O Si O Si O O O O O Si O Hf Hf O Hf O O O O O O Hf O Hf Hf O Hf O Hf O O O O O Hf Hf Hf O O Hf O Hf O O O O Hf Hf O O O Hf O O O Hf O O Hf O O O Hf O O O O O O Hf O Hf O O O Hf O O Hf O O Hf O Ba Ba O Nb O O Ba O O Ba Ba Nb Ba O O O O O O", "tags": "1110100110100011111010010000001110010101011001001011010100111100100011102221121221221211112211121112121211212121221211222122212121112122121212211111111111111111111", "positions_angstrom": [[2.248, 5.45, 9.901], [3.322, 0.459, 14.228], [3.854, 9.284, 16.206], [3.048, 6.274, 8.635], [5.768, 6.132, 10.188], [3.704, 4.766, 6.169], [3.866, 1.414, 7.68], [4.182, 9.651, 14.692], [6.736, 4.958, 12.302], [5.513, 8.206, 5.555], [8.659, 3.21, 12.282], [8.765, 9.824, 6.487], [5.03, 0.634, 8.497], [2.208, 0.648, 5.731], [2.962, 1.433, 10.397], [5.489, 10.021, 12.017], [5.672, 7.383, 9.152], [8.031, 9.842, 11.579], [8.51, 1.445, 10.021], [8.962, 6.721, 6.679], [4.333, 6.184, 12.397], [8.94, 5.704, 7.958], [10.147, 10.12, 5.643], [3.859, 6.664, 13.92], [7.987, 1.631, 8.474], [7.657, 6.452, 5.708], [0.04, 3.918, 9.116], [5.44, 9.821, 7.605], [5.764, 9.775, 5.998], [8.961, 4.293, 8.755], [3.295, 1.746, 11.948], [6.574, 9.064, 11.467], [1.755, 0.461, 10.066], [3.611, 1.467, 6.079], [2.461, 5.691, 5.566], [5.823, 6.227, 11.793], [8.666, 0.412, 7.677], [8.284, 4.681, 11.711], [1.766, 6.825, 7.813], [1.106, 9.613, 9.396], [6.324, 6.992, 7.752], [8.121, 4.506, 10.106], [3.149, 1.934, 13.554], [6.371, 1.542, 8.547], [6.106, 6.777, 6.147], [4.363, 0.716, 9.946], [8.414, 3.063, 7.825], [5.112, 5.533, 5.743], [1.717, 8.317, 10.02], [1.471, 6.856, 6.204], [6.364, 8.644, 9.878], [10.049, 9.765, 9.936], [4.819, 0.511, 5.403], [2.402, 6.152, 14.279], [8.879, 8.308, 7.084], [1.628, 2.411, 13.848], [3.632, 4.993, 7.79], [3.628, 3.132, 5.757], [9.244, 5.784, 12.304], [0.84, 3.811, 11.59], [9.194, 0.219, 10.876], [6.646, 7.578, 12.245], [1.202, 9.896, 6.149], [1.726, 8.403, 5.67], [7.044, 10.238, 15.563], [1.096, 9.805, 7.754], [4.09, 7.516, 8.833], [7.354, 10.024, 5.671], [3.944, 8.304, 13.812], [2.506, 2.864, 9.749], [1.408, 4.021, 10.036], [10.402, 6.494, 5.937], [4.211, 9.561, 23.99], [9.468, 9.556, 24.002], [5.358, 0.808, 24.424], [10.338, 9.901, 20.401], [1.266, 4.349, 20.815], [0.431, 2.556, 22.606], [10.483, 7.808, 20.694], [5.683, 6.06, 22.605], [5.354, 4.311, 24.42], [5.046, 6.057, 14.88], [4.207, 6.058, 23.99], [8.214, 2.556, 22.419], [5.057, 9.239, 20.495], [1.549, 0.808, 22.888], [1.272, 2.682, 18.565], [5.269, 4.109, 15.592], [8.622, 6.444, 18.912], [7.494, 4.799, 18.618], [0.434, 9.558, 22.607], [8.209, 6.06, 22.419], [1.368, 0.869, 20.783], [9.078, 3.75, 17.347], [3.977, 1.544, 19.638], [1.544, 7.807, 22.884], [5.599, 2.617, 20.291], [2.436, 2.669, 20.238], [6.257, 7.748, 20.895], [2.918, 0.813, 24.363], [10.048, 7.82, 18.312], [0.111, 7.802, 24.418], [4.848, 5.983, 20.556], [5.353, 7.808, 24.421], [3.838, 3.82, 16.777], [6.399, 0.739, 20.753], [8.172, 0.808, 24.381], [8.441, 2.331, 16.011], [4.208, 2.558, 23.992], [7.648, 8.757, 15.834], [2.956, 6.055, 22.401], [6.801, 2.841, 15.084], [1.545, 4.306, 22.885], [2.962, 9.569, 22.402], [9.785, 3.016, 14.624], [5.689, 9.561, 22.611], [7.535, 0.37, 18.84], [0.788, 9.427, 18.738], [2.914, 4.309, 24.358], [9.466, 2.554, 24.002], [0.429, 6.055, 22.602], [0.711, 6.175, 18.665], [8.168, 7.809, 24.376], [6.799, 4.309, 22.901], [0.11, 4.305, 24.42], [5.881, 9.614, 18.801], [2.961, 2.556, 22.402], [8.724, 9.259, 19.093], [2.914, 7.81, 24.353], [8.358, 0.431, 14.807], [10.301, 5.746, 20.386], [9.162, 1.062, 20.113], [9.463, 6.054, 24.001], [9.132, 4.152, 19.94], [8.168, 4.307, 24.375], [8.218, 9.566, 22.42], [9.816, 2.572, 18.926], [0.115, 0.805, 24.422], [3.897, 7.714, 19.986], [6.803, 0.809, 22.905], [4.28, 2.968, 14.033], [5.688, 2.558, 22.612], [6.798, 7.809, 22.902], [5.688, 5.753, 18.854], [2.392, 0.45, 17.343], [5.488, 7.591, 17.236], [6.517, 4.42, 20.801], [10.454, 2.634, 12.888], [3.991, 4.066, 20.366], [6.808, 5.046, 16.673], [6.303, 1.76, 12.612], [10.076, 0.964, 12.085], [6.832, 0.663, 16.854], [1.04, 7.072, 12.034], [1.54, 4.772, 16.475], [9.746, 9.342, 15.173], [8.093, 6.381, 14.592], [10.052, 7.784, 16.334], [6.944, 2.615, 18.818], [5.749, 10.183, 14.619], [9.169, 1.185, 17.565], [9.899, 8.473, 13.625], [0.632, 10.401, 15.476]]}, "run_times": ["melt and quench of 2 cells with the learned potential PET-MAD, 64 runs (163 atoms): 2,901 to 10,385 s each on 4 vCPUs (AMD EPYC, Intel Xeon).", "r²SCAN relaxation, 127 runs (163 atoms): 127 to 1,508 s each on 16 vCPUs (AMD EPYC, Intel Xeon).", "HSE06 single point, 4 runs (163 atoms): 476 to 915 s each on 16 vCPUs (AMD EPYC, Intel Xeon)."]}